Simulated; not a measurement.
{"material": "amorphous Si₄₄Ge₂₂S₃₄", "nominal_atomic_percent": {"Ge": 22.0, "S": 34.0, "Si": 44.0}, "how_its_cells_were_made": "A learned potential (a NEP) cooled 6 melts of about 100 atoms (starting temperature 1200 K) at 0.7 K/ps, under 0.3 GPa, and another, PET-MAD, annealed them. VASP, in r²SCAN+rVV10 without spin, then relaxed each glass's atoms and volume at 0 K. The melts were cooled under a load, which was chosen to bring six trial glasses near their measured densities. So fast a quench leaves more disorder than a real glass has, and the composition may really crystallise or unmix.", "cell": "Number 5 of 6. One cell's values scatter about the glass's.", "atoms_in_the_cell": {"Ge": 22, "S": 34, "Si": 44}, "structure": {"method": "A learned potential's quench, last relaxed in r²SCAN+rVV10 by our DFT code.", "cubic_cell_side_angstrom": 13.131, "positions_angstrom": {"Ge": [[0.51, 9.45, 3.8], [11.38, 0.88, 10.42], [0.6, 12.83, 5.32], [7.78, 2.54, 4.29], [5.67, 11.36, 0.48], [4.12, 11.74, 2.37], [12.96, 7.05, 4.16], [8.22, 8.7, 3.0], [7.85, 9.59, 10.48], [5.81, 3.72, 5.02], [7.7, 12.39, 1.46], [0.2, 0.84, 8.97], [4.4, 9.93, 4.02], [2.46, 9.06, 5.39], [12.18, 1.58, 0.63], [2.05, 11.25, 6.68], [10.59, 6.54, 3.62], [10.41, 10.16, 10.72], [10.23, 0.85, 3.68], [0.11, 2.8, 2.45], [4.21, 12.53, 6.82], [9.66, 4.27, 4.36]], "S": [[9.94, 2.42, 0.97], [3.31, 1.37, 6.28], [8.25, 3.17, 10.88], [3.52, 11.77, 10.07], [5.7, 6.35, 3.09], [12.6, 3.21, 5.97], [4.63, 8.27, 10.61], [10.61, 9.0, 0.51], [5.64, 3.39, 7.22], [5.87, 0.1, 8.23], [3.45, 8.3, 1.01], [5.15, 0.33, 3.44], [6.82, 2.74, 0.93], [6.96, 5.98, 12.21], [2.08, 0.04, 12.89], [2.07, 7.46, 8.83], [12.6, 4.99, 8.99], [2.66, 4.7, 0.39], [11.88, 10.45, 8.48], [5.61, 9.71, 7.35], [7.74, 7.04, 8.27], [1.73, 2.22, 9.94], [4.63, 4.95, 9.67], [0.65, 10.67, 10.69], [9.56, 0.75, 9.07], [4.54, 6.72, 6.44], [5.21, 1.53, 11.42], [2.24, 4.35, 7.09], [12.85, 7.09, 6.48], [1.67, 5.81, 3.69], [9.45, 4.74, 6.57], [10.19, 6.65, 11.07], [12.75, 6.33, 0.98], [3.96, 3.54, 3.74]], "Si": [[9.59, 7.37, 1.54], [6.81, 11.55, 11.41], [10.9, 11.86, 2.97], [8.73, 0.67, 5.52], [10.67, 12.26, 11.93], [0.53, 10.56, 1.57], [1.91, 12.41, 1.79], [9.05, 5.97, 12.78], [5.36, 12.88, 10.24], [1.08, 4.96, 1.82], [9.02, 9.96, 6.4], [6.1, 6.0, 5.17], [11.85, 2.88, 11.7], [5.92, 8.46, 2.86], [1.43, 0.93, 3.37], [4.26, 4.93, 7.57], [9.27, 8.04, 5.03], [0.68, 11.58, 8.74], [9.72, 3.72, 12.34], [8.44, 12.87, 12.38], [11.43, 8.21, 11.8], [0.98, 5.92, 7.77], [12.53, 1.24, 6.74], [7.22, 1.8, 12.17], [12.19, 11.1, 4.73], [10.37, 0.39, 7.12], [1.88, 9.36, 0.01], [8.16, 6.42, 6.26], [8.19, 1.52, 2.2], [6.43, 8.02, 11.85], [8.75, 11.0, 2.99], [5.5, 8.99, 0.67], [7.91, 11.61, 5.11], [2.36, 11.32, 11.82], [10.89, 11.24, 6.71], [1.81, 5.6, 11.74], [7.54, 9.17, 8.09], [0.52, 7.47, 12.43], [3.53, 1.52, 4.17], [5.69, 11.08, 5.63], [11.92, 12.14, 0.85], [0.52, 3.93, 10.54], [3.4, 6.54, 10.28], [11.55, 2.79, 4.13]]}}, "density": {"method": "The volume that VASP's r²SCAN+rVV10 gave after the learned potential's quench.", "known_error": "It was about 4% under the measured density in 32 chalcogenide glasses and films.", "g_per_cm3": 2.88}, "thermal_conductivity": {"method": "Calculated by the harmonic theory of Allen and Feldman, in r²SCAN+rVV10 without spin, by our plane-wave PAW DFT code. That relaxed the cell's atoms again at its volume, to 0.003 eV/Å, and found its force constants by perturbation theory, at 300 eV and Γ. They were interpolated to 4×4×4 wavevectors. The long-ranged forces of the Born charges are left out in this cell, where the filled and empty levels at that k-point, which may be a defect's, lie within 0.5 eV, and the levels there are smeared by 0.05 eV. A mode's diffusivity sums its couplings to the others by the heat flux, and we gave that sum's delta function a Gaussian's standard deviation of 0.77 meV, which is four spacings of the lower half of the modes. The modes have Bose–Einstein statistics, and the structure is frozen at every temperature. Anharmonicity, the long free paths of sound waves, any electrons' heat and a film's interfaces are left out.", "known_error": "It usually reads low, and it failed its check on changes. For about 35 chalcogenide glasses and films at room temperature, it gave a median of about 0.75 of the measured value, and 0.6 to 1.15 for eight in ten. Most bulk selenides read about 0.7, as did Ge₂Sb₂Te₅, the best-measured film, while one laboratory's films and two Te-rich glasses mostly read high. It followed the changes among bulk Ge–Ga–Se glasses, but among like tellurides it did worse than assuming none. Other temperatures are unchecked, and many such glasses soften or crystallise below 600 K.", "at_300_k_w_per_m_k": 0.34, "along_x_y_and_z_at_300_k_w_per_m_k": [0.328, 0.331, 0.362], "by_temperature_w_per_m_k": {"100 K": 0.258, "150 K": 0.3, "200 K": 0.321, "250 K": 0.333, "300 K": 0.34, "400 K": 0.348, "500 K": 0.352, "600 K": 0.355}}, "run_times": ["r²SCAN+rVV10 relaxation, perturbation theory and Allen–Feldman sums in our DFT code (100 atoms): 419 s on 16 vCPUs (AMD EPYC)."]}